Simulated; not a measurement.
{"material": "amorphous SiO₂/largely crystalline HfO₂ with an oxide layer of 50% Li and 50% Lu", "family": "dipole layers between amorphous silica and largely crystalline hafnia", "design": {"dopant": "Li", "codopant": "Lu", "share": 50}, "added_cations_1e14_per_cm2": {"Li": 3.63, "Lu": 3.63}, "method": "Learned potentials made this structure. NEP89 quenched the two films, and PET-MAD relaxed them, and then, with every mass set to 25 u, melted the middle of the stack at 5000 K, held it at 3200 K for 4.5 ps, cooled it to 1400 K in 9 ps and then to 100 K, and relaxed it. r²SCAN at 500 eV (PAW, Γ point, dipole correction) then relaxed it for up to 12 steps, towards 0.12 eV/Å. Atoms tagged 0 stayed where the potentials put them, and those tagged 2 moved as one body. The undoped stacks' and crystalline oxides' values were calculated beforehand in the DFT code, with the same PAW files. A threshold shift is the vacuum step of a blank, which is the same stack with a layer of HfO₂, less this stack's.", "check_against_measurements": "This method missed its check: for six elements, differences between mean shifts were 0.32 V off, where 0.25 was allowed and predicting no change gives 0.44. That supports a large change's direction, and not its size. The other quantities are unchecked. No measured shift was compared for Li. No measured shift was compared for Lu.", "limits": "There is no silicon channel, gate metal or fixed charge, and the layer was put at the interface by hand. The potentials have no explicit long-range electrostatics. PET-MAD's energies favour large dipoles more than r²SCAN's do, so it probably exaggerates differences between layers. The slab's free faces can set its gap. The melt's height is fixed by an assumed volume for each oxide, which the added thickness mostly repeats.", "note": "This is one small glass. Its step scatters from glass to glass by 0.6 to 1.2 V, depending on the layer, so only the mean of many is a prediction. A state's shares are as the DFT code divides it among the atoms, and another division would give other shares.", "zero_of_the_shifts": "The blank only adds HfO₂ to HfO₂, which should shift nothing, yet its vacuum step lies 0.26 ± 0.05 V from that of the stack with no layer, for an unknown cause. So the zero of these shifts is unsure by about that much, and those from the blank were mostly more negative than the measured ones.", "threshold_shift_of_all_cells_V": {"mean": -0.632, "standard_error": 0.084, "cells": 128, "mean_from_the_stack_with_no_layer": -0.367}, "r2SCAN": {"vacuum_step_hafnia_less_silica_eV": -0.842, "slab_gap_eV": 4.276, "highest_filled_state_shares": {"Si": 0.04, "O": 0.88, "Hf": 0.0, "Lu": 0.07, "Li": 0.0}, "lowest_empty_state_shares": {"Si": 0.01, "O": 0.49, "Hf": 0.42, "Lu": 0.08, "Li": 0.01}, "threshold_shift_V": -0.774, "largest_force_left_eV_per_angstrom": 0.393, "dopants": {"Li": {"effective_coordination_number": 3.4, "oxygen_bond_angstrom": 2.005, "share_of_its_oxygens_on_Si": 0.71, "share_of_its_oxygens_on_Hf": 0.29}, "Lu": {"effective_coordination_number": 5.06, "oxygen_bond_angstrom": 2.209, "share_of_its_oxygens_on_Si": 0.45, "share_of_its_oxygens_on_Hf": 0.65}}, "Si_O_Si_bridges": 41, "oxygens_on_one_Si": 14, "O_O_bonds": 0}, "structure_from_the_learned_potentials": {"cell_angstrom": [10.5, 10.5, 28.0], "elements": "Si O Si O O O O O O Si O O O O Si Si O Si O Si O O O O Si O Si Si O O Si O O Si Si Si O O O Si O Si O O O Si Si Si Si O O O O O O O O O O O Si Si O O Si O O Si O O O O Hf O O O O O O O O O O O Hf Hf Hf O Hf O O O O O Hf Hf O O Hf O Hf O O O Hf O O O O Hf Hf O O Hf O O O O Hf Hf O O Hf Hf O O Hf O O Hf O O O Hf Hf O O O Hf O Hf O Hf O O Lu O Li Lu O Lu Lu O O Li Li O O O Li", "tags": "1110101011001010111000011000011000001001101011011110011011100010000111001111212221121112122211122121222212112221222121112112111221111221122122221111111111111111", "positions_angstrom": [[6.267, 0.165, 15.509], [2.18, 7.905, 10.915], [2.343, 9.035, 12.075], [9.895, 1.526, 6.06], [2.152, 2.134, 10.331], [2.95, 8.216, 5.338], [7.354, 9.52, 15.729], [3.954, 6.67, 8.762], [10.239, 1.156, 10.09], [9.454, 2.163, 11.211], [7.539, 0.433, 5.291], [5.524, 9.154, 5.262], [2.572, 8.392, 13.531], [8.316, 4.594, 7.703], [6.752, 9.005, 10.835], [4.426, 3.384, 8.585], [6.023, 5.806, 12.484], [6.995, 5.275, 8.514], [10.348, 3.51, 11.135], [0.412, 2.685, 6.602], [1.203, 8.597, 7.249], [1.874, 0.763, 8.227], [1.94, 2.366, 6.186], [6.406, 6.753, 8.026], [0.971, 7.024, 10.382], [10.326, 4.081, 6.038], [7.068, 9.426, 5.733], [8.041, 10.284, 8.332], [0.317, 2.795, 8.231], [5.579, 8.525, 9.816], [0.303, 0.302, 13.283], [9.375, 7.399, 7.283], [2.1, 6.208, 6.832], [9.219, 7.242, 5.666], [4.06, 9.236, 5.992], [2.875, 1.327, 7.037], [8.555, 5.404, 12.584], [3.12, 4.274, 8.257], [8.546, 5.795, 5.34], [7.39, 6.061, 11.662], [6.341, 10.0, 12.007], [1.636, 7.568, 6.059], [7.581, 7.677, 11.333], [5.764, 4.244, 8.232], [3.914, 2.251, 12.504], [3.219, 2.943, 11.264], [8.265, 1.59, 6.168], [5.118, 7.753, 8.482], [0.774, 4.561, 11.97], [4.506, 3.196, 10.205], [7.831, 9.881, 9.877], [0.289, 7.352, 5.133], [3.415, 0.221, 5.993], [2.359, 4.288, 11.634], [3.487, 10.023, 11.666], [9.588, 9.929, 7.996], [0.383, 6.105, 11.545], [9.688, 1.292, 12.598], [0.49, 4.427, 13.536], [7.849, 1.303, 7.747], [10.303, 8.498, 8.046], [2.657, 5.803, 8.306], [1.394, 5.978, 9.251], [7.112, 9.356, 7.365], [8.732, 4.411, 6.159], [4.313, 8.902, 7.543], [8.168, 8.371, 5.131], [1.034, 1.737, 9.252], [7.89, 2.276, 11.121], [10.437, 8.097, 9.637], [4.19, 2.051, 7.683], [7.878, 3.098, 5.666], [4.013, 10.288, 17.313], [4.708, 10.034, 15.337], [0.721, 6.07, 19.238], [0.788, 8.569, 19.06], [0.724, 4.318, 22.868], [2.366, 0.897, 17.116], [4.226, 4.319, 22.868], [0.725, 9.568, 22.868], [9.477, 1.909, 20.859], [7.958, 3.101, 18.206], [2.222, 6.26, 17.212], [7.725, 9.566, 22.868], [9.016, 8.512, 15.286], [0.682, 4.846, 17.555], [6.065, 7.422, 18.79], [4.227, 9.567, 22.868], [2.484, 7.503, 18.773], [5.976, 9.884, 21.048], [5.974, 1.911, 20.859], [9.477, 9.884, 21.048], [6.018, 6.292, 17.08], [0.869, 9.846, 12.063], [9.402, 5.348, 14.465], [2.475, 8.417, 22.439], [4.222, 7.127, 22.806], [5.906, 0.863, 16.981], [9.476, 3.167, 22.441], [7.564, 4.613, 15.393], [4.226, 5.752, 21.338], [7.728, 4.318, 22.869], [7.728, 7.126, 22.809], [4.227, 1.877, 22.815], [9.444, 7.461, 18.757], [2.475, 4.636, 21.05], [4.409, 0.86, 19.064], [7.961, 7.018, 14.605], [9.476, 4.631, 21.046], [5.976, 3.167, 22.442], [9.476, 8.416, 22.439], [7.751, 0.815, 19.237], [0.726, 7.125, 22.812], [4.227, 0.505, 21.343], [2.47, 7.163, 20.854], [2.483, 3.754, 16.944], [0.726, 1.876, 22.814], [5.517, 3.728, 17.762], [7.501, 4.846, 17.393], [0.801, 10.044, 17.597], [2.478, 1.914, 20.86], [4.362, 8.609, 18.501], [9.511, 1.886, 18.715], [2.476, 3.169, 22.443], [0.624, 0.648, 19.26], [2.39, 8.828, 16.918], [4.037, 5.041, 17.186], [5.977, 4.635, 21.05], [5.977, 7.16, 20.856], [6.146, 1.947, 18.696], [7.588, 5.923, 19.231], [4.049, 5.894, 15.35], [10.315, 4.008, 15.94], [7.727, 0.502, 21.341], [0.725, 5.754, 21.338], [9.846, 8.694, 17.08], [0.425, 3.295, 18.702], [7.726, 1.876, 22.81], [0.727, 0.504, 21.342], [10.162, 1.117, 16.909], [7.728, 5.751, 21.339], [9.479, 7.16, 20.856], [5.976, 8.417, 22.438], [2.477, 9.888, 21.051], [0.101, 6.934, 14.965], [6.109, 6.002, 14.555], [6.47, 1.106, 14.25], [9.995, 9.795, 10.619], [4.668, 0.4, 13.078], [9.935, 9.817, 14.213], [1.177, 2.318, 15.792], [2.233, 7.296, 15.208], [9.322, 5.937, 17.369], [1.393, 1.115, 14.111], [2.133, 2.089, 18.968], [7.58, 1.019, 12.695], [7.291, 5.304, 10.137], [7.694, 8.447, 18.704], [4.116, 6.021, 19.074], [6.477, 3.397, 10.88]]}, "structure_after_r2SCAN": {"cell_angstrom": [10.5, 10.5, 28.0], "elements": "Si O Si O O O O O O Si O O O O Si Si O Si O Si O O O O Si O Si Si O O Si O O Si Si Si O O O Si O Si O O O Si Si Si Si O O O O O O O O O O O Si Si O O Si O O Si O O O O Hf O O O O O O O O O O O Hf Hf Hf O Hf O O O O O Hf Hf O O Hf O Hf O O O Hf O O O O Hf Hf O O Hf O O O O Hf Hf O O Hf Hf O O Hf O O Hf O O O Hf Hf O O O Hf O Hf O Hf O O Lu O Li Lu O Lu Lu O O Li Li O O O Li", "tags": "1110101011001010111000011000011000001001101011011110011011100010000111001111212221121112122211122121222212112221222121112112111221111221122122221111111111111111", "positions_angstrom": [[6.137, 0.512, 15.314], [2.122, 7.895, 11.028], [2.35, 9.285, 11.83], [9.895, 1.526, 6.06], [2.08, 2.18, 10.322], [2.95, 8.216, 5.338], [7.349, 9.976, 15.439], [3.954, 6.67, 8.762], [10.175, 1.173, 10.03], [9.34, 2.159, 11.123], [7.539, 0.433, 5.291], [5.524, 9.154, 5.262], [2.797, 9.023, 13.383], [8.316, 4.594, 7.703], [6.745, 8.999, 10.793], [4.426, 3.384, 8.585], [5.915, 6.044, 12.294], [6.984, 5.287, 8.467], [10.276, 3.478, 11.198], [0.412, 2.685, 6.602], [1.203, 8.597, 7.249], [1.874, 0.763, 8.227], [1.94, 2.366, 6.186], [6.388, 6.752, 7.953], [0.943, 7.016, 10.417], [10.326, 4.081, 6.038], [7.068, 9.426, 5.733], [8.041, 10.284, 8.332], [0.317, 2.795, 8.231], [5.584, 8.497, 9.788], [0.295, 0.483, 13.131], [9.375, 7.399, 7.283], [2.1, 6.208, 6.832], [9.219, 7.242, 5.666], [4.06, 9.236, 5.992], [2.875, 1.327, 7.037], [8.443, 5.42, 12.473], [3.12, 4.274, 8.257], [8.546, 5.795, 5.34], [7.338, 6.14, 11.545], [6.272, 9.892, 12.018], [1.636, 7.568, 6.059], [7.678, 7.717, 11.196], [5.764, 4.244, 8.232], [3.831, 2.23, 12.49], [3.158, 2.945, 11.264], [8.265, 1.59, 6.168], [5.114, 7.742, 8.453], [0.701, 4.532, 12.015], [4.454, 3.224, 10.212], [7.8, 9.937, 9.881], [0.289, 7.352, 5.133], [3.415, 0.221, 5.993], [2.291, 4.28, 11.699], [3.445, 10.209, 11.188], [9.588, 9.929, 7.996], [0.339, 6.078, 11.563], [9.454, 1.184, 12.472], [0.37, 4.448, 13.592], [7.849, 1.303, 7.747], [10.303, 8.498, 8.046], [2.657, 5.803, 8.306], [1.424, 5.993, 9.289], [7.112, 9.356, 7.365], [8.732, 4.411, 6.159], [4.313, 8.902, 7.543], [8.168, 8.371, 5.131], [1.008, 1.727, 9.237], [7.789, 2.328, 10.959], [10.438, 8.096, 9.639], [4.19, 2.051, 7.683], [7.878, 3.098, 5.666], [3.779, 10.762, 17.061], [4.655, 10.212, 15.24], [0.431, 6.606, 18.96], [0.549, 9.116, 18.798], [0.444, 4.851, 22.596], [2.138, 1.374, 16.748], [3.945, 4.852, 22.596], [0.445, 10.1, 22.596], [9.197, 2.442, 20.587], [7.669, 3.623, 18.038], [1.975, 6.763, 16.961], [7.445, 10.099, 22.596], [8.905, 8.807, 15.064], [0.413, 5.344, 17.325], [5.79, 7.919, 18.523], [3.946, 10.1, 22.596], [2.213, 8.031, 18.514], [5.696, 10.417, 20.776], [5.694, 2.444, 20.587], [9.196, 10.417, 20.776], [5.743, 6.78, 16.804], [0.847, 10.009, 11.907], [9.184, 5.63, 14.341], [2.194, 8.95, 22.167], [3.942, 7.66, 22.534], [5.724, 1.304, 16.719], [9.196, 3.7, 22.169], [7.288, 5.038, 15.196], [3.946, 6.285, 21.066], [7.447, 4.851, 22.597], [7.448, 7.658, 22.537], [3.947, 2.41, 22.543], [9.186, 7.986, 18.501], [2.195, 5.169, 20.778], [4.141, 1.368, 18.777], [7.825, 7.356, 14.3], [9.196, 5.164, 20.774], [5.696, 3.7, 22.17], [9.196, 8.949, 22.168], [7.498, 1.317, 18.967], [0.445, 7.658, 22.54], [3.947, 1.038, 21.071], [2.19, 7.696, 20.583], [2.174, 4.265, 16.655], [0.446, 2.409, 22.542], [5.234, 4.208, 17.489], [7.222, 5.334, 17.184], [0.546, 10.58, 17.285], [2.197, 2.447, 20.588], [4.092, 9.112, 18.283], [9.256, 2.407, 18.425], [2.195, 3.702, 22.171], [0.358, 1.168, 18.962], [2.152, 9.319, 16.662], [3.766, 5.53, 16.932], [5.697, 5.168, 20.778], [5.696, 7.693, 20.584], [5.893, 2.432, 18.43], [7.297, 6.428, 18.972], [3.786, 6.372, 15.09], [9.91, 4.39, 15.863], [7.447, 1.035, 21.069], [0.445, 6.287, 21.067], [9.619, 9.152, 16.852], [0.152, 3.839, 18.517], [7.446, 2.408, 22.538], [0.447, 1.037, 21.07], [9.908, 1.639, 16.613], [7.448, 6.284, 21.067], [9.199, 7.693, 20.585], [5.695, 8.95, 22.166], [2.197, 10.421, 20.779], [-0.026, 7.187, 14.747], [5.889, 6.423, 14.342], [6.203, 1.358, 13.977], [9.879, 9.819, 10.598], [4.479, 0.291, 12.955], [10.266, 9.958, 14.259], [0.918, 2.858, 15.397], [2.055, 7.796, 14.98], [9.028, 6.47, 17.088], [1.279, 1.56, 13.758], [1.835, 2.632, 18.693], [7.347, 1.105, 12.498], [7.261, 5.334, 10.076], [7.412, 8.941, 18.416], [3.853, 6.512, 18.81], [6.403, 3.485, 10.838]]}, "run_times": ["melt and quench of 2 cells with the learned potential PET-MAD, 64 runs (160 atoms): 1,886 to 5,383 s each on 4 vCPUs (AMD EPYC, Intel Xeon).", "r²SCAN relaxation, 128 runs (160 atoms): 102 to 1,441 s each on 16 vCPUs (AMD EPYC, Intel Xeon).", "HSE06 single point, 4 runs (160 atoms): 375 to 519 s each on 16 vCPUs (AMD EPYC)."]}